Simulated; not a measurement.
{"formula": "Sr4Al6O12Te", "space_group": "I-43m", "property": "Pockels effect", "method": {"name": "r²SCAN perturbation theory for χ⁽²⁾, the Raman tensors, the Born charges and the vibrations at Γ, in a clamped cell at 0 K and at low optical frequency", "program": "The DFT code, with our own scripts for combining those by Veithen, Gonze and Ghosez's formula", "known_error": "In our tests on ten bulk crystals with gaps over 1.5 eV in r²SCAN, a main entry was typically 16% from the measured one and 0.6 to 1.3 times it, but three or four times off against films of AlN and GaN, and other entries were rougher."}, "notes": ["r is in Voigt's notation, with x, y and z along a, b and c. Symmetry gives the entries that aren't listed, and all change sign in the inverted crystal.", "Each largest value is over all polarisations of the light and directions of the field. The field's sense, which isn't given, is the one that makes r positive, and its parts' signs follow that.", "A field E changes the refractive index n by −n³rE/2.", "A direction in square brackets is a lattice vector's.", "The values leave out spin–orbit coupling.", "The remaining notes are on the crystal's structure and ground state.", "The gap in r²SCAN is typically 20 to 30% too narrow, by our tests.", "With spin–orbit coupling a gap in r²SCAN is usually too narrow, so it needn't be nearer the real one than the gap without."], "caution": "Some of these results are doubtful; see the notes after them.", "structure": {"cell": {"a": 9.393}, "sites": [["Sr", "8c", 0.2075, 0.2075, 0.2075], ["Al", "12d", 0.25, 0.5, 0], ["O", "24g", 0.1564, 0.1564, 0.4653], ["Te", "2a", 0, 0, 0]], "relaxed_in": "r²SCAN", "starting_structure": "a calculated one from the Materials Project"}, "values": {"largest_r_pm_per_V": 0.31, "largest_n3r_pm_per_V": 1.56, "largest_n3r_over_the_permittivity_along_the_field_pm_per_V": 0.18, "of_the_largest_r": {"light_polarised": "along [111]", "field": "along [111]", "electrons_part_pm_per_V": 0.61, "ions_part_pm_per_V": -0.29, "clamped_permittivity_along_the_field": 8.68, "vibrations_that_give_most": [{"frequency_cm-1": 92, "part_pm_per_V": -0.73, "kinetic_energy": "64% on O, 14% on Al, 12% on Sr and 11% on Te"}, {"frequency_cm-1": 185, "part_pm_per_V": 0.6, "kinetic_energy": "46% on O, 36% on Sr and 19% on Al"}, {"frequency_cm-1": 107, "part_pm_per_V": -0.59, "kinetic_energy": "85% on Sr"}]}, "r_pm_per_V": {"r41": 0.27}, "electrons_parts_pm_per_V": {"r41": 0.53}, "ions_parts_pm_per_V": {"r41": -0.26}, "refractive_index": 1.708}, "ground_state": {"method": "r²SCAN", "program": "dft", "energy_above_hull_meV_per_atom": 0, "magnetic_order": "none"}, "notes_on_the_results": {"notes": ["The electrons' response keeps r²SCAN's own gap, which is about 3.3 eV on its k-mesh, though a mesh can miss the band edges. The cell is clamped, as above its acoustic resonances, so the part that a piezoelectric strain adds is left out.", "An error of 0.06 eV/Å² in the force constants could change the largest r by up to about 0.12 pm/V.", "The product n³r is largest for about the same light and field as r.", "The ratio of n³r to the clamped permittivity along the field is largest for about the same light and field as r."]}, "run_times": {"this_property": ["r²SCAN DFPT Raman tensors and χ⁽²⁾ with their ground state (23 atoms, 2×2×2 k-mesh, 3×3×3 k-mesh for the density and further k-points of its own for the field's response): 88 s on 16 vCPUs (AMD EPYC).", "r²SCAN DFPT Γ-point phonons, permittivity and Born charges with their ground state (23 atoms, 3×3×3 k-mesh, further k-points of its own for the field's response): 51 s on 16 vCPUs (AMD EPYC).", "Together these used 37 vCPU-minutes."]}}